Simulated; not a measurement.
{"property": "migration barrier of a dopant or an impurity", "host": "BAs", "host_structure": "zinc-blende", "guest": "Be", "defect": "interstitial Be", "charge": 2, "unpaired_electrons": 0, "choice_of_charge": "Only this charge was tried. It needn't be the stable one at a given Fermi level.", "definition": "The highest point of the lowest path that was found on which the guest can travel without end in at least one direction, counted from the defect's lowest form (a form is a relaxed local minimum), at a fixed charge and spin. As for diffusion in equilibrium, the path needn't pass through that form, though a guest that starts there has to get out of it first. The guest may take a host atom's site while that atom stays beside it (within 3.3 Å for the lowest form, unless the path has a lower one, and about 4.7 Å on the way, or 0.3 Å more in the larger cell). It leaves out the energy to form the defect, and any trapping at others.", "method": "Plane-wave PAW DFT in our DFT code, on the host's r²SCAN lattice, with the supercell fixed and all atoms free. Forms were relaxed from many starts and joined by climbing-image elastic bands, in r²SCAN at 420 eV, in 64 sites with 2×2×2 k-points. The search then went on from its low forms and hops in 216 sites with one mean-value k-point. In all it took 36 relaxations and 13 bands in r²SCAN. r²SCAN's barrier is from single points on the deciding structures, at 520 eV with 2×2×2 k-points. HSE06's adds to each of those the change from r²SCAN to HSE06 in the 64-site cell, where both relaxed the forms and the bands. HSE06 had no search of its own. The barrier has no spin polarisation. Single points at 420 eV, with the searches' k-points, then tested the lowest form and the highest saddle against r²SCAN's triplet and, if that lay under 2.5 eV above, against a start with opposite spins. Warnings about magnetism can come from those. A charged cell has a uniform background, and no correction, which would nearly cancel in a barrier. There is no zero-point, thermal, spin–orbit or added dispersion term.", "known_errors": "Against measured barriers of interstitials, r²SCAN missed 13 in covalent semiconductors, mostly silicon, by 0.11 eV on average (at worst 0.75 too low); 5 of H, Li and He in TiO₂, SnO₂ and In₂O₃ by 0.42 eV on average (at worst 1.15 too low); and 10 loosely measured ones, most in nitrides, by 0.43 eV on average (at worst 1.15 too low). HSE06 did about as well. None was of a halogen or in HfO₂, ZrO₂ or Al₂O₃, and a measured barrier can include trapping or be along a harder direction. The search can miss a lower form or path. A second one, with other random starts and twice the effort, moved 3 of 97 barriers by over 0.1 eV. VASP, on the same structures, came within 0.02 eV of 18 r²SCAN barriers of closed-shell defects in hosts with a gap, on average, and 0.11 at worst.", "migration_barrier_eV": {"r2SCAN": 1.22, "HSE06": 1.28}, "r2SCAN_barrier_is_for_travel": "in all three dimensions", "directions": {"about": "These are r²SCAN's as relaxed, and those by extent count from form A. Directions and planes are in the conventional cell, and stand for their equivalents, which together may span more dimensions than one path does. All but the lowest had a lighter search, and so are upper bounds.", "r2SCAN_barriers_by_extent_of_travel_eV": {"in all three dimensions": 1.22}}, "path": {"about": "Structures and energies here are r²SCAN's as relaxed, before the final single points, and energies count from form A. A letter stands for all of a form's copies by symmetry, and a hop may be taken either way. Up to five of the lowest forms are listed, with those on the path. Other atoms than those named may lie well off their sites.", "forms": {"A": {"r2SCAN_energy_eV": 0.0, "is": "Be between the sites. Nearest to the guest are 4 B at 2.07 to 2.09 Å and 6 As at 2.46 Å."}, "B": {"r2SCAN_energy_eV": 1.18, "is": "Be between the sites. Nearest to the guest are 4 As at 2.18 Å and 6 B at 2.40 to 2.42 Å."}}, "hops": [{"hop": 1, "between": ["A", "B"], "largest_moves": "Be by 2.1 Å", "r2SCAN_energies_along_it_eV": [0.0, 0.2, 0.64, 1.07, 1.22, 1.18], "is_the_highest": true}], "a_sequence_of_hops_that_repeats": [1, 1], "at_the_highest_saddle": "Nearest to the guest are 3 As at 2.12 Å, 3 B at 2.18 to 2.19 Å and 1 As at 2.51 Å."}, "r2SCAN_as_relaxed_by_sites_in_the_supercell_eV": {"64": 1.22, "216": 1.22, "64, for the larger cell's form and saddle": 1.22}, "structures": {"about": "The cells are the host's r²SCAN ones. The atoms are those within 4.5 Å of the guest, in Å from it, as r²SCAN relaxed them. The saddle needn't lie beside the lowest form.", "space_group": "F-43m (216)", "conventional_cell_ang": [[4.784, 0.0, 0.0], [0.0, 4.784, 0.0], [0.0, 0.0, 4.784]], "supercell_ang": [[0.0, -14.351, 0.0], [-14.351, 0.0, 0.0], [0.0, 0.0, -14.351]], "lowest_form": ["Be 0.00 0.00 0.00", "B -1.20 -1.19 1.19", "B 1.19 1.20 1.19", "B 1.19 -1.19 -1.20", "B -1.20 1.20 -1.20", "As 0.00 0.00 2.46", "As 0.00 -2.46 0.00", "As 2.46 0.00 0.00", "As -2.46 0.01 -0.01", "As -0.01 2.46 -0.01", "As -0.01 0.01 -2.46", "B 1.21 -3.60 1.21", "B 1.22 -1.21 3.60", "B 3.60 -1.21 1.21", "B -1.22 1.22 3.60", "B -1.22 -3.60 -1.22", "B 3.60 1.22 -1.22", "B -3.61 1.22 1.21", "B -3.61 -1.21 -1.22", "B 1.21 1.22 -3.61", "B 1.21 3.61 -1.22", "B -1.22 3.61 1.21", "B -1.22 -1.21 -3.61", "As -2.40 -2.40 2.40", "As 2.40 2.40 2.40", "As 2.40 -2.40 -2.40", "As 2.40 -2.40 2.40", "As -2.41 2.41 2.40", "As 2.40 2.41 -2.41", "As -2.41 -2.40 -2.41", "As -2.41 2.41 -2.41"], "highest_saddle": ["Be 0.00 0.00 0.00", "As 1.58 -1.01 1.01", "As -1.01 -1.00 -1.58", "As -1.01 1.58 1.00", "B 0.25 -2.15 -0.26", "B 0.25 0.26 2.15", "B -2.16 0.26 -0.26", "As 1.44 1.45 -1.45", "B 2.68 0.25 -0.25", "B 0.24 0.25 -2.68", "B 0.24 2.68 -0.25", "As -0.96 -3.34 0.95", "As -0.96 -0.95 3.34", "As -3.34 -0.95 0.95", "B -2.15 -2.14 2.14", "As 1.45 -3.34 -1.46", "As 1.45 1.46 3.34", "As -3.35 1.46 -1.46", "B 2.70 -2.22 2.22", "B -2.22 -2.21 -2.71", "B -2.22 2.71 2.21", "As 3.85 -0.95 -1.46", "As 3.85 1.46 0.95", "As 1.45 -0.95 -3.86", "As 1.45 3.86 0.95", "As -0.96 1.46 -3.86", "As -0.96 3.86 -1.46", "B 2.64 -2.14 -2.65", "B 2.64 2.65 2.14", "B -2.15 2.65 -2.65"]}, "warnings_in_any_run_including_those_set_aside": {"cutoff_below_recommended": "The cutoff of 420 eV is below the recommended 500 eV.", "neb_end_point": "The first end point is at least 1.168 eV higher than another geometry on the same side of the energy maximum, so the barrier from this end point is underestimated.", "lost_moment": "An atom or the cell lost its initial magnetic moment."}, "run_times": ["a first look at one charge, with several r²SCAN relaxations side by side, in our DFT code (65 atoms): 237 s on 16 vCPUs (AMD EPYC).", "a stretch of the search, which is many r²SCAN relaxations and elastic bands, in our DFT code, 2 runs (65 to 217 atoms): 1,702 to 2,107 s each on 16 vCPUs (AMD EPYC).", "r²SCAN single point, in our DFT code, 2 runs (65 atoms): 27 to 33 s each on 16 vCPUs (AMD EPYC).", "r²SCAN single point, at the higher cutoff and on the finer mesh, in our DFT code, 2 runs (217 atoms): 213 to 232 s each on 16 vCPUs (AMD EPYC).", "relaxations in r²SCAN and then in HSE06, in our DFT code (65 atoms): 110 s on 16 vCPUs (AMD EPYC).", "elastic bands in r²SCAN and then in HSE06, with their ends' relaxations, in our DFT code (65 atoms): 414 s on 16 vCPUs (AMD EPYC).", "HSE06 single point, in our DFT code (65 atoms): 91 s on 16 vCPUs (AMD EPYC).", "r²SCAN single points that test a closed shell against spin-polarised states, in our DFT code (217 atoms): 564 s on 16 vCPUs (AMD EPYC).", "r²SCAN and HSE06 single points that test a closed shell against spin-polarised states, in our DFT code, 2 runs (65 atoms): 426 to 592 s each on 16 vCPUs (AMD EPYC)."]}